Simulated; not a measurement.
{"formula": "FeCoGaGe", "space_group": "F-43m", "property": "optical response and colour of a metal", "method": {"name": "r²SCAN", "program": "dft", "known_error": "In our tests on 21 metals, its reflectance near 633 nm missed the measured one by 4 percentage points in the median, but by 19 to 28 in copper, TiN and AuAl₂, and in an earlier test by 38 in VN."}, "notes": ["The spectrum is that of independent particles, without local fields or spin–orbit coupling. The free electrons' damping isn't calculated, but taken as 0.1 eV. The transitions between bands are smeared by 0.1 eV, and their lifetimes, which would smooth peaks and dips, are left out.", "A reflectance is a flat surface's at normal incidence, and the colour is that of its mirror reflection in daylight. They and ε are means over polarisations. The film is free-standing and has that mean ε, and the sunlight is AM1.5G. The sphere is far smaller than the wavelength, and a value for a range is a mean over photon energy.", "These are the figures of the magnetic order that is given, and can change much with that order. The plasma energy and colour can be far off if the moments are false. Its magnetic order, with its orbitals, has less symmetry than the structure, and so adds to any difference between polarisations. Domains, or warmth, would average that part out.", "The lowest plasmon is taken as the first energy at which ε₁ rises through zero with an ε₂ under 2, or under 5 if that zero is sharp. The strongest peak of energy loss can lie far higher. Over 8 eV ε₁ often grazes zero, so the plasmon can be many eV wide, and another zero could have counted. Its energy hasn't been tested against measurement.", "The remaining notes are on the crystal's structure and ground state.", "r²SCAN puts the magnetic metals Cr, Fe and Co too low in energy beside many of their compounds, so one that has been made can seem unstable, most of all where that element is among its competing phases.", "r²SCAN can give a metal moments that are too large, or that the real one lacks, and can choose the wrong order."], "caution": "The crystal's structure or ground state is in some doubt; see the notes after the results.", "values": {"unscreened_plasma_energy_of_free_electrons_eV": 3.8, "polarisation_of_plasmon_and_onset": "in the direction in which the crystal conducts best", "lowest_plasmon_eV": 20.15, "interband_onset_eV": null, "reflectance_percent": {"450 nm": 43, "550 nm": 51, "633 nm": 57, "650 nm": 57}, "permittivity_at_633_nm": {"ε1": -2.7, "ε2": 22}, "interband_ε2": {"0.5 eV": 26, "0.75 eV": 29, "1 eV": 30, "1.25 eV": 30, "1.5 eV": 33, "2 eV": 20, "3 eV": 11, "5 eV": 11}, "plasmonic_quality_−ε1/ε2_at_633_nm": 0.12, "colour_CIELAB": {"L*": 77, "a*": 4, "b*": 9, "C*": 10}, "sunlight_absorbed_by_an_opaque_piece_percent": 46, "daylight_through_a_10_nm_film_percent": 28, "width_of_hyperbolic_range_eV": null, "absorption_of_a_small_sphere_in_water_um2_per_um3": {"400 to 700 nm": 17, "700 to 1350 nm": 4.1}, "mean_interband_ε2_from_800_to_2500_nm": 30}, "structure": {"cell": {"a": 5.757}, "sites": [["Fe", "4a", 0, 0, 0], ["Co", "4b", 0.5, 0.5, 0.5], ["Ga", "4c", 0.25, 0.25, 0.25], ["Ge", "4d", 0.75, 0.75, 0.75]], "relaxed_in": "r²SCAN", "starting_structure": "a calculated one from the Alexandria database"}, "ground_state": {"method": "r²SCAN", "program": "dft", "energy_above_hull_meV_per_atom": 213, "magnetic_order": "antiferromagnetic"}, "notes_on_the_results": {"notes": ["The free electrons' plasma energy is 3.80 eV (4.1 along a, 4.1 along b and 3.2 along c). The plasmon is given for light polarised in the direction in which the crystal conducts best. That polarisation's ε₁ first rises through zero at 0.69 eV, but with an ε₂ of 27 that is too damped to count as a plasmon. The lowest zero that is sharp, or has little loss, is the plasmon at 20.15 eV.", "Up to 8 eV, the mean ε₂ of the transitions between bands has local peaks of 33 at 1.5 eV and 27 at 6.4 eV. For light polarised in the direction in which the crystal conducts best, the ε₂ of the transitions between bands is already over 1 at 0.3 eV, the lowest energy that is looked at, so no onset is given. A clear window, in which it stays under 1 just above the plasmon, is looked for only where the plasmon lies under 5 eV.", "At 633 nm, by axis, ε is −4.0 + 22i along a, −4.0 + 22i along b and 0.13 + 20i along c. Depending on the polarisation, the reflectance runs from 54 to 59%, a contrast of 5 points.", "The absorption of a small sphere of it in water has no strong, clear peak between 0.5 and 5 eV. The sphere's plasmon needs ε₁ near −3.5 and a small ε₂.", "From 2.37 eV to 2.88 eV, ε₁ is negative for one polarisation and positive for another, and that is the widest of several such stretches. But to count as hyperbolic it has to be larger in size than ε₂ in both, and no such range is 0.05 eV wide. Within that stretch it comes nearest at 2.64 eV, where ε is −0.98 + 14i along c and 3.6 + 12i along b.", "The order of its spins splits polarisations that the structure makes alike, so its contrast between polarisations and any hyperbolic range may owe something to that order, and aren't given as values.", "The remaining notes are on the crystal's structure and ground state.", "In its magnetic order, a distortion strains the crystal by up to 1.7%, which is averaged out in the structure that is given."]}, "run_times": {"this_property": ["r²SCAN single point with independent-particle optics (8 atoms, 864 k-points, 113 bands, k·p interpolation between the k-points, spin-polarised): 4.9 min on 4 vCPUs (Intel Xeon)."]}}